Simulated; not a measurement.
{"formula": "Rb2KUCl8", "space_group": "P2/m", "property": "relaxed structure and formation energy", "method": {"name": "r²SCAN+U (U = 1 eV on uranium)", "program": "dft", "known_error": "On oxides and halides of Ce and uranium in our tests, it missed measured formation enthalpies by 0.04 eV per atom on average."}, "notes": ["A learned potential took the relaxation's first steps, and DFT finished it. No distortion of lower symmetry was looked for, except any that an order of spins or orbitals brings, so the crystal may be unstable against one.", "The values with spin–orbit coupling rest on a further run, with no atom moved and the spins started along c. All the others leave it out.", "The hull is built from a list of measured and predicted phases of these elements, in the same method. Most of those were relaxed by a learned potential and then loosely by DFT, which in a few left the potential's cell as it was.", "The energies of the metals with a U, and of O₂, F₂ and Cl₂, each have a shift that is fitted to measured formation enthalpies.", "A label such as Cl1 counts that element's sites, in the structure's order.", "The formation energy is relative to bcc Rb, bcc K, uranium's fitted energy and Cl₂'s fitted energy.", "Our list of phases has no other structure of this formula, so none was compared.", "The moments on uranium are the spins alone, without the orbital moment, which opposes the spin and is usually as large or larger. The real moments on uranium, and their order, may be quite different, or they may vanish.", "Uranium has no stable isotope, so this crystal is radioactive.", "The formation energy isn't corrected for spin–orbit coupling.", "In our tests on UO₂, CeO₂ and CeF₃, the gap in r²SCAN+U was about 1 to 3 eV too narrow (against the measured gaps in Chen and Kaltsoyannis, J. Phys. Chem. C 126, 11426, 2022; Lukens et al., Chemical Science, 2023; and Itoh et al., Journal of Luminescence, 2009).", "With spin–orbit coupling a gap in r²SCAN+U is usually too narrow, so it needn't be nearer the real one than the gap without.", "r²SCAN+U can choose the wrong magnetic order, or give one to a crystal that really has none."], "caution": "Some of these results are doubtful; see the notes after them.", "values": {"formation_energy_eV_per_atom": -2.003, "energy_above_hull_meV_per_atom": 84, "band_gap_eV": 1.01, "gap_is_direct": false, "least_direct_gap_eV": 1.04, "density_g_per_cm3": 2.65, "volume_Å3_per_atom": 38.21, "magnetic_order": "ferromagnetic", "kind_of_order_is_decided_in_this_method": false, "net_moment_μB_per_formula_unit": 1.0, "band_gap_with_spin_orbit_eV": 0.87, "dimensions_of_bonding": 3, "is_polar": false, "nearest_neighbours_Å": {"U–Cl": 2.53, "K–Cl": 2.94, "Rb–Cl": 3.08}, "neighbours": {"Rb": "6 Cl (2 at 3.08, 2 at 3.43 and 2 at 3.51 Å)", "K": "6 Cl (2 at 2.94 and 4 at 3.45 Å, the nearest two 180° apart)", "U": "6 Cl (4 at 2.53 and 2 at 2.56 Å) [UCl₆ octahedron]", "Cl1": "1 K at 2.94 Å and 2 Rb at 3.08 Å", "Cl2": "1 U at 2.56 Å and 2 Rb at 3.51 Å", "Cl3": "1 U at 2.53 Å, 1 Rb at 3.43 Å and 1 K at 3.45 Å"}, "lowest_mixture_of_other_formulas": [{"formula": "RbUCl6", "space_group": "R-3", "share_of_atoms": 0.667, "formation_energy_eV_per_atom": -2.021, "structure_is_from": "our own calculations"}, {"formula": "KCl", "space_group": "Fm-3m", "share_of_atoms": 0.167, "formation_energy_eV_per_atom": -2.226, "structure_is_from": "the Materials Project"}, {"formula": "RbCl", "space_group": "Fm-3m", "share_of_atoms": 0.167, "formation_energy_eV_per_atom": -2.213, "structure_is_from": "the Materials Project"}], "energy_above_that_mixture_meV_per_atom": 84}, "structure": {"cell": {"a": 6.08, "b": 9.555, "c": 7.891, "beta": 89.93}, "sites": [["Rb", "2i", 0, 0.2371, 0], ["K", "1g", 0.5, 0, 0.5], ["U", "1h", 0.5, 0.5, 0.5], ["Cl", "2m", 0.1605, 0, 0.2346], ["Cl", "2n", 0.276, 0.5, 0.2255], ["Cl", "4o", 0.2579, 0.3105, 0.6231]], "relaxed_in": "r²SCAN+U (U = 1 eV on uranium)", "before_relaxation": {"source": "a calculated one from the Alexandria database", "space_group": "P2/m", "cell": {"a": 6.632, "b": 9.866, "c": 7.716, "beta": 91.51}, "sites": [["Rb", "2i", 0, 0.2307, 0], ["K", "1g", 0.5, 0, 0.5], ["U", "1h", 0.5, 0.5, 0.5], ["Cl", "2m", 0.2142, 0, 0.2045], ["Cl", "2n", 0.2735, 0.5, 0.2279], ["Cl", "4o", 0.2845, 0.317, 0.6323]]}}, "notes_on_the_results": {"notes": ["The lowest orders that were compared lie within 1 meV per magnetic atom of each other, so in this method the crystal would order only below about 10 K, if at all, unless other pairs of spins couple more strongly.", "The crystal's relaxation moved far from the starting structure.", "The magnetic order is undecided, since the lowest states are too close to rank with confidence.", "Occupations of the f shells' natural orbitals, out of 1 for each spin, with U = 1 eV on uranium: U, majority 1.00, 0.27, 0.26, 0.23, 0.08, 0.07 × 2 and minority 0.17, 0.16, 0.15, 0.08, 0.07 × 2, 0.00. These 5f orbitals are found without spin–orbit coupling, which would mix them, so the real states are combinations of them.", "The electrons with a U may settle in several states, and this is the lowest that a search found in this cell.", "The band gap is indirect, from the zone-boundary point k = (0, 0.5, 0) to the zone-boundary point k = (0, 0, 0.5). Both edges of the gap belong to the majority spin. The least direct gap within one spin lies at the zone-boundary point k = (0, 0.5, 0). Here k is in the reciprocal axes of the conventional cell."]}, "run_times": {"relaxation_and_ground_state": ["The learned potential PET-OMat, first guess at the structure, which DFT may not use (12 atoms): 9 s on 4 vCPUs (Intel Xeon).", "r²SCAN+U single point, 8 runs (12 atoms): from 20 s (24 k-points, light settings) to 66 s (24 k-points, spin-polarised) on 4 vCPUs (Intel Xeon), summing to 5.7 min.", "r²SCAN+U single point, 13 runs (spin-polarised, light settings): from 13 s (24 atoms, 12 k-points) to 57 s (24 atoms, 36 k-points) on 16 vCPUs, summing to 5.5 min.", "r²SCAN+U search for the lowest filling of the orbitals, 2 runs (12 atoms, spin-polarised, light settings): 32 s (8 k-points) and 89 s (6 k-points) on 4 vCPUs (Intel Xeon).", "r²SCAN+U relaxation, 7 runs (spin-polarised): from 31 s (12 atoms, 80 k-points, 2 steps) to 8.1 min (24 atoms, 12 k-points, 16 steps) on 16 vCPUs, summing to 17 min.", "r²SCAN+U single point with band energies, 2 runs (12 atoms, 80 k-points, spin-polarised): 53 s (bands at 50 k-points) and 63 s (bands at 77 k-points) on 16 vCPUs (Intel Xeon).", "r²SCAN+U single point with band energies (12 atoms, 12 k-points, bands at 15 k-points, spin-polarised): 93 s on 4 vCPUs (Intel Xeon).", "r²SCAN+U+SOC single point with band energies, 2 runs (12 atoms, 12 k-points): 49 s (bands at 15 k-points) and 9.9 min (with a search for the band edges over many further k-points) on 16 vCPUs (Intel Xeon).", "Together these used 10 vCPU-hours."]}}